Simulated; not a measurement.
{"material": "amorphous SiO₂/largely crystalline HfO₂ with an oxide layer of Ge", "family": "dipole layers between amorphous silica and largely crystalline hafnia", "design": {"dopant": "Ge", "codopant": null, "share": 50}, "added_cations_1e14_per_cm2": {"Ge": 7.26}, "method": "Learned potentials made this structure. NEP89 quenched the two films, and PET-MAD relaxed them, and then, with every mass set to 25 u, melted the middle of the stack at 5000 K, held it at 3200 K for 4.5 ps, cooled it to 1400 K in 9 ps and then to 100 K, and relaxed it. r²SCAN at 500 eV (PAW, Γ point, dipole correction) then relaxed it for up to 12 steps, towards 0.12 eV/Å. Atoms tagged 0 stayed where the potentials put them, and those tagged 2 moved as one body. The undoped stacks' and crystalline oxides' values were calculated beforehand in the DFT code, with the same PAW files. A threshold shift is the vacuum step of a blank, which is the same stack with a layer of HfO₂, less this stack's.", "check_against_measurements": "This method missed its check: for six elements, differences between mean shifts were 0.32 V off, where 0.25 was allowed and predicting no change gives 0.44. That supports a large change's direction, and not its size. The other quantities are unchecked. No measured shift was compared for Ge.", "limits": "There is no silicon channel, gate metal or fixed charge, and the layer was put at the interface by hand. The potentials have no explicit long-range electrostatics. PET-MAD's energies favour large dipoles more than r²SCAN's do, so it probably exaggerates differences between layers. The slab's free faces can set its gap. The melt's height is fixed by an assumed volume for each oxide, which the added thickness mostly repeats.", "note": "This is one small glass. Its step scatters from glass to glass by 0.6 to 1.2 V, depending on the layer, so only the mean of many is a prediction. A state's shares are as the DFT code divides it among the atoms, and another division would give other shares.", "zero_of_the_shifts": "The blank only adds HfO₂ to HfO₂, which should shift nothing, yet its vacuum step lies 0.26 ± 0.05 V from that of the stack with no layer, for an unknown cause. So the zero of these shifts is unsure by about that much, and those from the blank were mostly more negative than the measured ones.", "threshold_shift_of_all_cells_V": {"mean": 0.011, "standard_error": 0.078, "cells": 122, "mean_from_the_stack_with_no_layer": 0.277}, "r2SCAN": {"vacuum_step_hafnia_less_silica_eV": -1.065, "slab_gap_eV": 3.982, "highest_filled_state_shares": {"Si": 0.0, "O": 0.95, "Hf": 0.05, "Ge": 0.01}, "lowest_empty_state_shares": {"Si": 0.02, "O": 0.6, "Hf": 0.13, "Ge": 0.24}, "threshold_shift_V": -0.957, "largest_force_left_eV_per_angstrom": 0.074, "dopants": {"Ge": {"effective_coordination_number": 4.11, "oxygen_bond_angstrom": 1.769, "share_of_its_oxygens_on_Si": 0.26, "share_of_its_oxygens_on_Hf": 0.63}}, "Si_O_Si_bridges": 44, "oxygens_on_one_Si": 8, "O_O_bonds": 0}, "structure_from_the_learned_potentials": {"cell_angstrom": [10.5, 10.5, 29.0], "elements": "Si O Si O Si O Si Si O O O Si O Si O O O Si O O O O Si O Si O O O O Si O O O O O O Si Si Si Si Si O O O O O Si O O O O O O O O O Si O O O Si Si O O O Si O Si O O Si Si O O Hf Hf O O Hf O Hf O O O O Hf Hf O Hf O Hf O O Hf O O O O O Hf O Hf O O O O Hf O O O O Hf O O Hf O O Hf Hf O O Hf O Hf Hf O Hf O O O Hf O O O Hf O O O O O O Hf Hf O O O Ge O O O Ge O O O O O Ge O O O O Ge Ge Ge O Ge Ge O", "tags": "010100001111110111111101100110010010111010000111100000100001010011010010121221122121122112221112211121211111221211112211122212121221221222121222111111111111111111111111", "positions_angstrom": [[3.743, 9.258, 7.208], [5.133, 3.934, 10.687], [0.996, 9.025, 6.367], [3.563, 1.821, 10.616], [5.669, 6.847, 7.374], [3.729, 0.395, 7.422], [1.188, 6.043, 6.047], [9.689, 3.949, 5.816], [8.453, 8.895, 12.428], [2.455, 8.342, 12.254], [8.838, 1.347, 12.88], [8.74, 1.221, 9.263], [1.168, 7.541, 10.14], [1.581, 4.343, 10.728], [6.398, 7.084, 8.8], [8.392, 3.621, 14.304], [4.018, 2.937, 12.908], [8.102, 5.049, 15.023], [0.213, 4.574, 9.894], [9.288, 10.48, 10.177], [5.736, 5.0, 12.941], [1.577, 3.054, 11.753], [3.985, 4.706, 6.169], [7.056, 0.224, 11.288], [2.887, 2.119, 12.055], [5.349, 4.508, 5.243], [6.988, 3.467, 7.077], [8.455, 2.346, 10.439], [2.594, 0.659, 12.702], [10.188, 5.199, 8.482], [9.614, 4.097, 7.443], [0.462, 9.899, 12.884], [8.946, 6.193, 8.766], [3.477, 3.138, 6.407], [1.966, 5.623, 11.666], [4.702, 2.614, 8.489], [5.362, 3.612, 12.259], [6.735, 6.25, 12.653], [4.041, 3.145, 9.806], [4.295, 1.884, 7.104], [7.708, 1.668, 11.73], [2.595, 9.152, 6.059], [4.532, 5.652, 7.419], [8.241, 4.316, 5.111], [0.747, 9.041, 7.978], [2.741, 4.094, 9.613], [1.45, 7.147, 11.711], [8.053, 8.4, 9.949], [0.149, 7.162, 12.703], [8.18, 1.117, 6.072], [0.695, 7.567, 5.7], [9.844, 1.242, 8.082], [0.072, 10.287, 5.879], [0.232, 5.026, 5.23], [1.739, 10.017, 10.406], [2.716, 5.594, 5.644], [6.854, 4.629, 5.925], [5.634, 1.477, 6.292], [7.288, 1.22, 8.483], [6.568, 2.558, 12.403], [9.772, 1.103, 6.43], [8.2, 9.582, 10.994], [5.046, 8.304, 6.872], [3.22, 8.6, 8.601], [7.368, 6.187, 11.137], [7.73, 6.859, 9.676], [6.85, 6.189, 6.435], [1.719, 8.817, 9.27], [0.929, 5.877, 7.658], [10.278, 2.436, 5.632], [1.839, 9.86, 12.034], [7.044, 1.832, 6.987], [5.026, 1.191, 16.523], [3.122, 3.062, 21.876], [3.662, 0.547, 15.379], [1.873, 6.554, 23.463], [5.976, 4.809, 23.887], [9.403, 8.73, 15.012], [2.85, 10.075, 19.817], [0.727, 4.805, 23.889], [1.874, 3.056, 23.463], [4.299, 1.228, 20.205], [8.372, 3.056, 21.877], [9.667, 1.169, 20.21], [9.206, 10.47, 17.795], [9.785, 8.304, 22.359], [7.124, 3.057, 23.463], [3.924, 4.509, 16.774], [3.245, 3.206, 19.761], [0.729, 8.305, 23.883], [4.536, 8.308, 22.358], [5.651, 10.058, 22.073], [4.356, 4.982, 20.247], [5.568, 1.179, 18.472], [4.99, 3.091, 18.632], [0.729, 1.307, 23.886], [8.37, 6.56, 21.876], [2.245, 2.451, 18.043], [4.234, 9.999, 18.407], [5.502, 8.331, 18.671], [3.17, 4.81, 23.835], [8.226, 6.442, 19.506], [0.399, 6.553, 22.073], [7.09, 1.252, 19.971], [4.272, 8.258, 20.274], [1.773, 8.167, 19.579], [8.11, 10.013, 19.753], [9.631, 8.488, 20.139], [0.401, 3.057, 22.073], [3.12, 10.056, 21.875], [3.818, 7.261, 15.018], [9.786, 4.805, 22.36], [2.613, 2.247, 15.3], [8.665, 8.041, 17.755], [5.765, 4.724, 17.616], [1.866, 1.527, 20.293], [8.421, 1.31, 23.835], [1.872, 10.055, 23.46], [0.128, 8.511, 18.408], [9.989, 2.643, 18.283], [7.909, 0.797, 15.584], [9.786, 1.307, 22.359], [5.978, 1.307, 23.888], [7.122, 6.557, 23.462], [8.354, 3.051, 19.741], [3.171, 8.307, 23.833], [2.931, 6.436, 19.786], [3.17, 1.308, 23.828], [7.057, 8.244, 20.027], [8.418, 4.808, 23.831], [4.536, 4.808, 22.36], [10.191, 6.315, 18.472], [8.421, 8.307, 23.835], [8.37, 10.058, 21.878], [7.976, 9.247, 16.315], [5.65, 3.057, 22.074], [3.121, 6.557, 21.876], [5.979, 8.31, 23.886], [7.517, 2.398, 17.769], [0.397, 10.056, 22.073], [6.349, 6.586, 18.207], [4.538, 1.307, 22.357], [7.124, 10.057, 23.464], [5.65, 6.559, 22.072], [6.837, 4.822, 15.99], [9.364, 4.766, 20.311], [5.148, 8.286, 14.385], [9.33, 5.694, 15.861], [10.057, 2.014, 15.733], [1.973, 4.791, 19.445], [2.562, 3.433, 16.568], [1.199, 4.514, 16.301], [1.181, 7.353, 16.703], [5.849, 7.584, 12.943], [6.745, 9.909, 18.084], [2.692, 9.52, 16.212], [9.88, 8.606, 13.364], [4.623, 9.898, 14.058], [7.877, 6.116, 13.802], [3.738, 7.213, 17.884], [6.292, 8.396, 15.735], [8.934, 1.616, 17.076], [8.812, 1.949, 14.487], [0.637, 1.51, 19.07], [7.234, 4.62, 19.172], [0.217, 5.78, 16.888], [2.918, 7.807, 16.418], [1.145, 10.365, 18.551]]}, "structure_after_r2SCAN": {"cell_angstrom": [10.5, 10.5, 29.0], "elements": "Si O Si O Si O Si Si O O O Si O Si O O O Si O O O O Si O Si O O O O Si O O O O O O Si Si Si Si Si O O O O O Si O O O O O O O O O Si O O O Si Si O O O Si O Si O O Si Si O O Hf Hf O O Hf O Hf O O O O Hf Hf O Hf O Hf O O Hf O O O O O Hf O Hf O O O O Hf O O O O Hf O O Hf O O Hf Hf O O Hf O Hf Hf O Hf O O O Hf O O O Hf O O O O O O Hf Hf O O O Ge O O O Ge O O O O O Ge O O O O Ge Ge Ge O Ge Ge O", "tags": "010100001111110111111101100110010010111010000111100000100001010011010010121221122121122112221112211121211111221211112211122212121221221222121222111111111111111111111111", "positions_angstrom": [[3.743, 9.258, 7.208], [5.224, 3.994, 10.658], [0.996, 9.025, 6.367], [3.644, 1.901, 10.641], [5.669, 6.847, 7.374], [3.729, 0.395, 7.422], [1.188, 6.043, 6.047], [9.689, 3.949, 5.816], [8.613, 8.903, 12.409], [2.6, 8.431, 12.179], [8.993, 1.455, 12.792], [8.743, 1.219, 9.253], [1.185, 7.626, 10.156], [1.658, 4.41, 10.708], [6.398, 7.084, 8.8], [8.608, 3.728, 14.253], [4.124, 3.045, 12.888], [8.348, 5.16, 14.976], [0.267, 4.616, 9.895], [9.32, 10.482, 10.152], [5.872, 5.075, 12.931], [1.663, 3.144, 11.762], [3.985, 4.706, 6.169], [7.143, 0.255, 11.344], [2.977, 2.213, 12.078], [5.349, 4.508, 5.243], [6.988, 3.467, 7.077], [8.486, 2.372, 10.39], [2.716, 0.731, 12.688], [10.188, 5.199, 8.482], [9.614, 4.097, 7.443], [0.578, 9.977, 12.763], [8.946, 6.193, 8.766], [3.477, 3.138, 6.407], [2.111, 5.7, 11.596], [4.702, 2.614, 8.489], [5.473, 3.697, 12.236], [6.897, 6.297, 12.618], [4.105, 3.205, 9.806], [4.295, 1.884, 7.104], [7.791, 1.718, 11.72], [2.595, 9.152, 6.059], [4.532, 5.652, 7.419], [8.241, 4.316, 5.111], [0.747, 9.041, 7.978], [2.806, 4.144, 9.588], [1.591, 7.217, 11.688], [8.02, 8.424, 9.966], [0.34, 7.198, 12.726], [8.18, 1.117, 6.072], [0.695, 7.567, 5.7], [9.844, 1.242, 8.082], [0.072, 10.287, 5.879], [0.232, 5.026, 5.23], [1.837, 10.109, 10.342], [2.716, 5.594, 5.644], [6.854, 4.629, 5.925], [5.634, 1.477, 6.292], [7.288, 1.22, 8.483], [6.663, 2.622, 12.392], [9.772, 1.103, 6.43], [8.255, 9.596, 11.007], [5.046, 8.304, 6.872], [3.22, 8.6, 8.601], [7.483, 6.152, 11.1], [7.745, 6.879, 9.662], [6.85, 6.189, 6.435], [1.736, 8.872, 9.263], [0.929, 5.877, 7.658], [10.278, 2.436, 5.632], [1.977, 9.949, 11.967], [7.044, 1.832, 6.987], [5.423, 1.355, 16.36], [3.602, 3.251, 21.703], [4.022, 0.686, 15.294], [2.353, 6.743, 23.29], [6.456, 4.998, 23.713], [9.73, 8.803, 14.969], [3.286, 10.26, 19.656], [1.206, 4.994, 23.716], [2.354, 3.245, 23.289], [4.755, 1.413, 20.033], [8.851, 3.245, 21.704], [10.128, 1.372, 20.044], [9.656, 10.572, 17.651], [10.265, 8.493, 22.185], [7.603, 3.246, 23.29], [4.182, 4.711, 16.715], [3.679, 3.378, 19.604], [1.209, 8.494, 23.71], [5.016, 8.497, 22.185], [6.13, 10.247, 21.9], [4.825, 5.199, 19.995], [6.02, 1.367, 18.301], [5.417, 3.262, 18.462], [1.208, 1.496, 23.712], [8.85, 6.749, 21.703], [2.614, 2.639, 17.926], [4.661, 10.183, 18.248], [5.929, 8.525, 18.564], [3.649, 4.999, 23.662], [8.649, 6.63, 19.337], [0.879, 6.742, 21.9], [7.529, 1.433, 19.84], [4.676, 8.448, 20.12], [2.209, 8.35, 19.353], [8.551, 10.202, 19.624], [10.096, 8.687, 19.973], [0.881, 3.246, 21.899], [3.6, 10.245, 21.702], [4.162, 7.375, 14.866], [10.266, 4.994, 22.186], [2.927, 2.365, 15.219], [9.05, 8.183, 17.656], [6.023, 5.009, 17.591], [2.314, 1.701, 20.163], [8.9, 1.499, 23.661], [2.352, 10.244, 23.287], [0.545, 8.717, 18.225], [10.424, 2.79, 18.086], [8.26, 0.88, 15.498], [10.266, 1.496, 22.186], [6.458, 1.496, 23.715], [7.602, 6.746, 23.288], [8.791, 3.238, 19.555], [3.65, 8.496, 23.66], [3.312, 6.608, 19.648], [3.65, 1.498, 23.655], [7.483, 8.46, 19.917], [8.897, 4.997, 23.658], [5.016, 4.997, 22.186], [10.612, 6.49, 18.317], [8.901, 8.496, 23.662], [8.85, 10.247, 21.704], [8.3, 9.37, 16.231], [6.129, 3.246, 21.901], [3.6, 6.746, 21.703], [6.458, 8.499, 23.712], [7.965, 2.486, 17.629], [0.877, 10.245, 21.9], [6.803, 6.812, 18.114], [5.018, 1.496, 22.184], [7.604, 10.246, 23.291], [6.129, 6.748, 21.898], [7.095, 4.981, 15.965], [9.79, 4.942, 20.13], [5.463, 8.444, 14.264], [9.609, 5.808, 15.766], [10.411, 2.11, 15.523], [2.364, 4.944, 19.421], [2.871, 3.605, 16.428], [1.476, 4.628, 16.122], [1.57, 7.474, 16.523], [6.079, 7.683, 12.819], [7.169, 10.086, 17.953], [3.103, 9.626, 16.125], [10.07, 8.662, 13.306], [4.956, 10.059, 13.928], [8.06, 6.199, 13.745], [4.187, 7.323, 17.739], [6.612, 8.543, 15.611], [9.383, 1.718, 16.939], [9.064, 2.064, 14.39], [1.099, 1.707, 18.914], [7.654, 4.786, 18.972], [0.553, 5.936, 16.72], [3.31, 7.906, 16.292], [1.582, 10.561, 18.387]]}, "run_times": ["melt and quench of 2 cells with the learned potential PET-MAD, 64 runs (168 atoms): 2,081 to 5,471 s each on 4 vCPUs (AMD EPYC, Intel Xeon).", "r²SCAN relaxation, 127 runs (168 atoms): 105 to 749 s each on 16 vCPUs (AMD EPYC, Intel Xeon).", "HSE06 single point, 4 runs (168 atoms): 431 to 1,491 s each on 16 vCPUs (AMD EPYC, Intel Xeon)."]}